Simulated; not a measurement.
{"material": "amorphous Hf₀.₈Al₀.₂O₁.₉ on GaSb", "family": "amorphous insulators on silicon, germanium and other cubic channels", "design": {"channel": "GaSb", "host": "Hf", "guest": "Al", "share": 0.2, "nitrogen": 0}, "what": "one periodic stack of amorphous Hf₀.₈Al₀.₂O₁.₉ and GaSb(001), with two interfaces", "formula": "Al10Ga48Hf40O107Sb40", "method": "A stack is periodic, with two abrupt interfaces on GaSb(001), and has no native oxide, interlayer, hydrogen or fixed charge. Both of the channel's faces end in Ga. The insulator has just enough extra anions to take the electrons of the faces' cut bonds. The insulator was melted and quenched between the faces by the learned potential PET-MAD, with every mass set to 25 u, under restraints that keep the channel whole, its back bonds free of anions, the anions apart and the film unpolarised. Then r²SCAN relaxed it for up to about eight steps at one k-point, with the channel's inner planes held, and lined up the two sides by the potentials at their atoms. The insulator's edges are medians over 6 cells of the glass alone, which PET-MAD quenched and r²SCAN relaxed. They are from PBE0 with 1/ε∞ of exact exchange, in one snapshot of PET-MAD's zero-point and 300 K vibrations. The channel's edges are HSE06's at r²SCAN's lattice, with the valence edge raised as spin–orbit coupling raises r²SCAN's. The code is our DFT code, but for the channel's lattice and spin–orbit shift and the glass's ε∞, which are VASP's.", "check_against_measurements": {"summary": "This method failed its check, against internal photoemission from one group on 12 channels and photoemission from seven groups on silicon. Between channels, a change in the insulator's conduction edge over the channel's valence edge was 0.68 eV off (root mean square), where 0.5 was allowed and predicting no change gives 0.70. A change of insulator was 0.69 eV off for electrons, against 0.64, and 0.87 for holes, against 0.92. Without silica, both were about twice as far off as predicting no change. Against internal photoemission, the conduction edges of insulators other than silica lay 0.5 eV too low on silicon, on average, and 0.5 eV too high on germanium. Barriers for holes were 0.7 eV too high on average, and Al₂O₃'s and HfO₂'s on silicon 0.9 to 2.3 eV too high. Nine of the alloy channels weren't compared, SiGe among them. The channel's gap, which the barrier for electrons subtracts, is unchecked, as are the density, the permittivity and the bonds.", "properties": {}}, "caveats": ["The potential feels no long-range field, and it sets where the ions near the interface end up, and so the interface's dipole. Melting eight pairs again in r²SCAN moved their mean barriers by up to 0.7 eV, and the standard errors leave that out.", "A stack has a gap if r²SCAN gives it over 0.3 eV at its one k-point. The others are averaged in, and the mean is unsound if they are the majority.", "By our own rule, a cell is partly crystallised if its cations' strongest Bragg peak is over half a perfect crystal's. Glassy ones have 0.15 to 0.4 of it, and some lie between.", "The hybrid's gaps of these glasses can miss those of real films by about 2 eV either way. Silica's is 9.9 eV against a measured 8.9 (Afanas'ev and Stesmans, 2000)."], "this_stack": {"electron_barrier_ev": 2.563, "hole_barrier_ev": 3.311, "r2scan_gap_at_one_k_point_ev": 1.105}, "mean_of_all_stacks": {"electron_barrier_ev": 2.382, "hole_barrier_ev": 3.492, "percent_with_a_gap": 100.0}, "partly_crystallised": false, "strongest_bragg_peak_of_the_cations": 0.226, "mean_atom_of_the_channel_faces": {"bonds_to_insulator_anions": 2.0, "bonds_to_insulator_cations": 0.125, "bonds_along_the_face": 0.0, "share_with_under_four_bonds": 0.0}, "largest_force_left_ev_angstrom": 0.108, "quench_ps": 14.1, "structure_from_learned_potential": {"lattice_angstrom": [[12.272, 0.0, 0.0], [0.0, 12.272, 0.0], [0.0, 0.0, 31.851]], "sites_fractional": [["Ga", 0.0548, 0.026, 0.4877], ["Ga", 0.2404, 0.2365, 0.4736], ["Ga", 0.0283, 0.484, 0.4833], ["Ga", 0.2055, 0.7132, 0.4761], ["Ga", 0.5288, 0.0126, 0.4762], ["Ga", 0.7225, 0.2361, 0.4786], ["Ga", 0.4838, 0.5412, 0.4956], ["Ga", 0.7223, 0.699, 0.4889], ["Sb", 0.1275, 0.3677, 0.4265], ["Sb", 0.3786, 0.115, 0.4316], ["Sb", 0.1154, 0.8722, 0.4325], ["Sb", 0.3722, 0.6291, 0.4332], ["Sb", 0.604, 0.3837, 0.4394], ["Sb", 0.8853, 0.123, 0.4407], ["Sb", 0.6338, 0.857, 0.437], ["Sb", 0.8768, 0.607, 0.4396], ["Ga", 0.993, 0.2435, 0.3849], ["Ga", 0.2486, 0.9936, 0.3847], ["Ga", 0.9871, 0.741, 0.3866], ["Ga", 0.2531, 0.4995, 0.384], ["Ga", 0.5005, 0.2521, 0.3863], ["Ga", 0.7566, 0.9979, 0.3895], ["Ga", 0.5014, 0.7518, 0.3853], ["Ga", 0.7446, 0.4927, 0.3888], ["Sb", 0.125, 0.125, 0.3371], ["Sb", 0.375, 0.375, 0.3371], ["Sb", 0.125, 0.625, 0.3371], ["Sb", 0.375, 0.875, 0.3371], ["Sb", 0.625, 0.125, 0.3371], ["Sb", 0.875, 0.375, 0.3371], ["Sb", 0.625, 0.625, 0.3371], ["Sb", 0.875, 0.875, 0.3371], ["Ga", 0.0, 0.0, 0.289], ["Ga", 0.25, 0.25, 0.289], ["Ga", 0.0, 0.5, 0.289], ["Ga", 0.25, 0.75, 0.289], ["Ga", 0.5, 0.0, 0.289], ["Ga", 0.75, 0.25, 0.289], ["Ga", 0.5, 0.5, 0.289], ["Ga", 0.75, 0.75, 0.289], ["Sb", 0.125, 0.375, 0.2408], ["Sb", 0.375, 0.125, 0.2408], ["Sb", 0.125, 0.875, 0.2408], ["Sb", 0.375, 0.625, 0.2408], ["Sb", 0.625, 0.375, 0.2408], ["Sb", 0.875, 0.125, 0.2408], ["Sb", 0.625, 0.875, 0.2408], ["Sb", 0.875, 0.625, 0.2408], ["Ga", 0.0, 0.25, 0.1926], ["Ga", 0.25, 0.0, 0.1926], ["Ga", 0.0, 0.75, 0.1926], ["Ga", 0.25, 0.5, 0.1926], ["Ga", 0.5, 0.25, 0.1926], ["Ga", 0.75, 0.0, 0.1926], ["Ga", 0.5, 0.75, 0.1926], ["Ga", 0.75, 0.5, 0.1926], ["Sb", 0.125, 0.125, 0.1445], ["Sb", 0.375, 0.375, 0.1445], ["Sb", 0.125, 0.625, 0.1445], ["Sb", 0.375, 0.875, 0.1445], ["Sb", 0.625, 0.125, 0.1445], ["Sb", 0.875, 0.375, 0.1445], ["Sb", 0.625, 0.625, 0.1445], ["Sb", 0.875, 0.875, 0.1445], ["Ga", 0.9982, 0.9984, 0.0963], ["Ga", 0.2512, 0.2555, 0.0954], ["Ga", 0.9996, 0.4991, 0.0951], ["Ga", 0.25, 0.751, 0.0976], ["Ga", 0.5071, 0.9981, 0.0961], ["Ga", 0.75, 0.2545, 0.0961], ["Ga", 0.4961, 0.5021, 0.0952], ["Ga", 0.7488, 0.7551, 0.0931], ["Sb", 0.1279, 0.3799, 0.0441], ["Sb", 0.3952, 0.1399, 0.0527], ["Sb", 0.1287, 0.8773, 0.0508], ["Sb", 0.3739, 0.639, 0.0453], ["Sb", 0.626, 0.3803, 0.0492], ["Sb", 0.8847, 0.1339, 0.0459], ["Sb", 0.6367, 0.8957, 0.0416], ["Sb", 0.8806, 0.6295, 0.0474], ["Ga", 0.0509, 0.2084, 0.9985], ["Ga", 0.2642, 0.0136, 0.0135], ["Ga", 0.0189, 0.7421, 0.0005], ["Ga", 0.2126, 0.5497, 0.0002], ["Ga", 0.5268, 0.2432, 0.9971], ["Ga", 0.739, 0.0675, 0.9895], ["Ga", 0.4653, 0.8091, 0.0035], ["Ga", 0.739, 0.5165, 0.003], ["O", 0.1494, 0.1445, 0.5055], ["O", 0.444, 0.3257, 0.9637], ["O", 0.8184, 0.2739, 0.8937], ["Hf", 0.2028, 0.1546, 0.9214], ["O", 0.1105, 0.019, 0.906], ["O", 0.3751, 0.6639, 0.6613], ["O", 0.4057, 0.2865, 0.8198], ["O", 0.0264, 0.7437, 0.6768], ["Hf", 0.105, 0.4167, 0.6288], ["O", 0.9764, 0.1473, 0.5626], ["O", 0.0461, 0.2434, 0.7174], ["O", 0.7072, 0.6369, 0.7767], ["O", 0.3705, 0.5341, 0.5365], ["O", 0.3112, 0.2028, 0.5759], ["Hf", 0.6378, 0.6146, 0.8334], ["O", 0.5865, 0.6687, 0.615], ["Al", 0.3148, 0.8404, 0.8218], ["Hf", 0.5284, 0.6165, 0.6689], ["O", 0.6969, 0.5533, 0.889], ["Al", 0.8724, 0.2686, 0.8372], ["O", 0.8007, 0.0791, 0.9325], ["O", 0.991, 0.5203, 0.6683], ["Hf", 0.0948, 0.5596, 0.911], ["Hf", 0.099, 0.8791, 0.6547], ["Hf", 0.7698, 0.1889, 0.6736], ["O", 0.7461, 0.9608, 0.7513], ["O", 0.273, 0.3001, 0.906], ["O", 0.4835, 0.4637, 0.6676], ["Hf", 0.4193, 0.0707, 0.5777], ["O", 0.2543, 0.8689, 0.6974], ["O", 0.9273, 0.1379, 0.6573], ["O", 0.8442, 0.3442, 0.6854], ["O", 0.8298, 0.1912, 0.7384], ["O", 0.5564, 0.9844, 0.9056], ["Hf", 0.765, 0.7913, 0.7582], ["Hf", 0.0933, 0.8513, 0.9094], ["O", 0.6709, 0.6365, 0.9799], ["Hf", 0.59, 0.8955, 0.8505], ["O", 0.2414, 0.7419, 0.5337], ["O", 0.5464, 0.1673, 0.7834], ["Hf", 0.7078, 0.1143, 0.7709], ["O", 0.3688, 0.8276, 0.7686], ["Hf", 0.6521, 0.1157, 0.9002], ["O", 0.678, 0.034, 0.8418], ["O", 0.0148, 0.8945, 0.8547], ["O", 0.5726, 0.1552, 0.5755], ["O", 0.207, 0.4068, 0.6745], ["O", 0.7492, 0.2885, 0.5332], ["O", 0.7731, 0.4196, 0.9623], ["O", 0.0795, 0.0708, 0.7798], ["O", 0.3193, 0.3316, 0.5054], ["Hf", 0.5168, 0.3271, 0.6956], ["O", 0.8186, 0.6393, 0.6245], ["O", 0.4256, 0.8823, 0.854], ["O", 0.3788, 0.3518, 0.7353], ["Hf", 0.0788, 0.0465, 0.8433], ["O", 0.0206, 0.2099, 0.941], ["O", 0.2505, 0.1004, 0.6631], ["O", 0.6337, 0.4577, 0.812], ["O", 0.944, 0.4002, 0.607], ["Hf", 0.8161, 0.443, 0.9049], ["O", 0.0775, 0.0282, 0.618], ["O", 0.9847, 0.2845, 0.7933], ["O", 0.22, 0.4589, 0.7994], ["Hf", 0.0915, 0.1429, 0.6683], ["Hf", 0.3809, 0.0296, 0.6865], ["O", 0.2531, 0.8377, 0.9125], ["O", 0.1866, 0.6185, 0.7135], ["O", 0.6062, 0.8306, 0.7901], ["Hf", 0.3451, 0.3681, 0.5622], ["Hf", 0.1798, 0.9482, 0.7522], ["O", 0.117, 0.2542, 0.6157], ["O", 0.9274, 0.8875, 0.6324], ["O", 0.7424, 0.2421, 0.8128], ["Al", 0.1968, 0.8702, 0.5584], ["O", 0.3517, 0.4627, 0.8636], ["Hf", 0.2543, 0.3306, 0.8424], ["Hf", 0.6444, 0.3016, 0.5886], ["O", 0.006, 0.61, 0.7909], ["O", 0.0973, 0.8083, 0.7642], ["O", 0.5176, 0.9864, 0.5349], ["Hf", 0.0246, 0.6108, 0.7213], ["Hf", 0.9011, 0.2915, 0.5619], ["Al", 0.5067, 0.8349, 0.7495], ["O", 0.7915, 0.2227, 0.6071], ["O", 0.5054, 0.7128, 0.7207], ["O", 0.8713, 0.6919, 0.7226], ["O", 0.0752, 0.4541, 0.7439], ["O", 0.8688, 0.437, 0.758], ["O", 0.6296, 0.2819, 0.6518], ["Hf", 0.3908, 0.918, 0.921], ["Hf", 0.6955, 0.615, 0.5771], ["Hf", 0.2432, 0.4573, 0.733], ["O", 0.9413, 0.1414, 0.8579], ["Hf", 0.7185, 0.4834, 0.7497], ["O", 0.2058, 0.4801, 0.5826], ["O", 0.727, 0.4565, 0.5966], ["Al", 0.6744, 0.9699, 0.6973], ["Hf", 0.1492, 0.1157, 0.5705], ["Hf", 0.5794, 0.3003, 0.8203], ["Hf", 0.5913, 0.6588, 0.9295], ["Hf", 0.8603, 0.7604, 0.6627], ["O", 0.0878, 0.9544, 0.5375], ["Al", 0.0907, 0.2086, 0.7681], ["O", 0.948, 0.5201, 0.9221], ["O", 0.353, 0.5779, 0.7545], ["O", 0.2216, 0.2539, 0.7795], ["O", 0.1114, 0.4474, 0.8639], ["O", 0.7737, 0.7201, 0.5417], ["Hf", 0.375, 0.4281, 0.9262], ["Hf", 0.322, 0.7146, 0.7146], ["Hf", 0.3793, 0.2017, 0.7636], ["O", 0.0687, 0.6973, 0.8786], ["Hf", 0.8805, 0.0371, 0.6083], ["O", 0.4424, 0.1758, 0.7025], ["Hf", 0.0236, 0.7614, 0.8159], ["O", 0.6188, 0.3545, 0.7419], ["O", 0.7297, 0.8274, 0.6921], ["O", 0.5831, 0.2475, 0.8779], ["O", 0.14, 0.583, 0.5028], ["O", 0.2778, 0.9924, 0.5632], ["Hf", 0.0245, 0.4547, 0.8073], ["O", 0.5005, 0.3691, 0.5721], ["O", 0.8916, 0.4159, 0.8438], ["O", 0.9959, 0.8319, 0.9563], ["O", 0.6429, 0.7552, 0.8749], ["O", 0.528, 0.9383, 0.7119], ["O", 0.6215, 0.1495, 0.9667], ["O", 0.1754, 0.8194, 0.6078], ["O", 0.4806, 0.5496, 0.93], ["O", 0.7711, 0.0128, 0.5635], ["O", 0.1789, 0.1233, 0.9854], ["O", 0.612, 0.599, 0.5172], ["O", 0.237, 0.5021, 0.9447], ["Al", 0.6485, 0.0588, 0.5457], ["O", 0.4845, 0.6353, 0.8314], ["O", 0.0846, 0.9979, 0.7025], ["O", 0.4932, 0.7865, 0.9457], ["Al", 0.9056, 0.1676, 0.9124], ["O", 0.703, 0.5339, 0.69], ["O", 0.8711, 0.7961, 0.8027], ["Al", 0.916, 0.3096, 0.7344], ["O", 0.3661, 0.9204, 0.9859], ["O", 0.7509, 0.0266, 0.6526], ["Hf", 0.8348, 0.476, 0.6481], ["O", 0.2546, 0.7111, 0.8288], ["O", 0.1697, 0.1821, 0.8563], ["O", 0.3342, 0.0676, 0.9196], ["O", 0.314, 0.0532, 0.7486], ["Al", 0.2381, 0.5906, 0.5451], ["O", 0.4488, 0.0075, 0.6307], ["O", 0.1076, 0.6379, 0.9736], ["O", 0.6463, 0.1072, 0.4924], ["O", 0.2125, 0.9416, 0.8184], ["O", 0.653, 0.116, 0.7113], ["Hf", 0.3377, 0.5798, 0.8177], ["O", 0.9741, 0.3873, 0.5206]]}, "structure_after_r2scan": {"lattice_angstrom": [[12.272, 0.0, 0.0], [0.0, 12.272, 0.0], [0.0, 0.0, 31.851]], "sites_fractional": [["Ga", 0.0456, 0.0287, 0.4876], ["Ga", 0.2351, 0.2368, 0.4727], ["Ga", 0.022, 0.4851, 0.4821], ["Ga", 0.1994, 0.7158, 0.4753], ["Ga", 0.524, 0.0114, 0.4751], ["Ga", 0.7157, 0.2357, 0.4779], ["Ga", 0.4767, 0.5415, 0.4949], ["Ga", 0.7164, 0.7009, 0.4888], ["Sb", 0.1235, 0.3688, 0.426], ["Sb", 0.3749, 0.1157, 0.4317], ["Sb", 0.1098, 0.8748, 0.4326], ["Sb", 0.3669, 0.6319, 0.433], ["Sb", 0.5996, 0.3839, 0.439], ["Sb", 0.881, 0.1266, 0.4409], ["Sb", 0.631, 0.8571, 0.4366], ["Sb", 0.8709, 0.608, 0.44], ["Ga", 0.9918, 0.2429, 0.3843], ["Ga", 0.2469, 0.9919, 0.3848], ["Ga", 0.9851, 0.7401, 0.3866], ["Ga", 0.2521, 0.4987, 0.384], ["Ga", 0.4983, 0.2511, 0.3859], ["Ga", 0.7561, 0.9978, 0.3893], ["Ga", 0.4997, 0.751, 0.3849], ["Ga", 0.7428, 0.4918, 0.3883], ["Sb", 0.125, 0.125, 0.3371], ["Sb", 0.375, 0.375, 0.3371], ["Sb", 0.125, 0.625, 0.3371], ["Sb", 0.375, 0.875, 0.3371], ["Sb", 0.625, 0.125, 0.3371], ["Sb", 0.875, 0.375, 0.3371], ["Sb", 0.625, 0.625, 0.3371], ["Sb", 0.875, 0.875, 0.3371], ["Ga", 0.0, 0.0, 0.289], ["Ga", 0.25, 0.25, 0.289], ["Ga", 0.0, 0.5, 0.289], ["Ga", 0.25, 0.75, 0.289], ["Ga", 0.5, 0.0, 0.289], ["Ga", 0.75, 0.25, 0.289], ["Ga", 0.5, 0.5, 0.289], ["Ga", 0.75, 0.75, 0.289], ["Sb", 0.125, 0.375, 0.2408], ["Sb", 0.375, 0.125, 0.2408], ["Sb", 0.125, 0.875, 0.2408], ["Sb", 0.375, 0.625, 0.2408], ["Sb", 0.625, 0.375, 0.2408], ["Sb", 0.875, 0.125, 0.2408], ["Sb", 0.625, 0.875, 0.2408], ["Sb", 0.875, 0.625, 0.2408], ["Ga", 0.0, 0.25, 0.1926], ["Ga", 0.25, 0.0, 0.1926], ["Ga", 0.0, 0.75, 0.1926], ["Ga", 0.25, 0.5, 0.1926], ["Ga", 0.5, 0.25, 0.1926], ["Ga", 0.75, 0.0, 0.1926], ["Ga", 0.5, 0.75, 0.1926], ["Ga", 0.75, 0.5, 0.1926], ["Sb", 0.125, 0.125, 0.1445], ["Sb", 0.375, 0.375, 0.1445], ["Sb", 0.125, 0.625, 0.1445], ["Sb", 0.375, 0.875, 0.1445], ["Sb", 0.625, 0.125, 0.1445], ["Sb", 0.875, 0.375, 0.1445], ["Sb", 0.625, 0.625, 0.1445], ["Sb", 0.875, 0.875, 0.1445], ["Ga", 0.9966, 0.9986, 0.0959], ["Ga", 0.25, 0.2567, 0.0954], ["Ga", 0.9983, 0.4993, 0.095], ["Ga", 0.2499, 0.751, 0.0972], ["Ga", 0.5064, 0.9994, 0.096], ["Ga", 0.7498, 0.2546, 0.096], ["Ga", 0.4946, 0.5027, 0.0951], ["Ga", 0.7486, 0.7555, 0.0928], ["Sb", 0.1242, 0.3777, 0.0437], ["Sb", 0.3923, 0.14, 0.0524], ["Sb", 0.1269, 0.8768, 0.0503], ["Sb", 0.3712, 0.6373, 0.0438], ["Sb", 0.623, 0.3781, 0.0493], ["Sb", 0.8801, 0.1322, 0.0448], ["Sb", 0.634, 0.8957, 0.0405], ["Sb", 0.8775, 0.6279, 0.0467], ["Ga", 0.0449, 0.208, 0.9978], ["Ga", 0.2608, 0.0143, 0.013], ["Ga", 0.0172, 0.7408, 0.0006], ["Ga", 0.2083, 0.5458, 0.0001], ["Ga", 0.5211, 0.2441, 0.9967], ["Ga", 0.7322, 0.0672, 0.9885], ["Ga", 0.4616, 0.8087, 0.0035], ["Ga", 0.7344, 0.5148, 0.0031], ["O", 0.1418, 0.1468, 0.5048], ["O", 0.438, 0.3302, 0.9646], ["O", 0.8093, 0.2729, 0.8933], ["Hf", 0.1976, 0.1532, 0.9211], ["O", 0.1072, 0.0163, 0.9054], ["O", 0.3626, 0.6631, 0.6604], ["O", 0.3965, 0.2903, 0.8183], ["O", 0.0154, 0.7472, 0.6764], ["Hf", 0.0936, 0.4203, 0.6265], ["O", 0.9673, 0.1481, 0.5614], ["O", 0.037, 0.244, 0.7169], ["O", 0.6989, 0.6388, 0.7768], ["O", 0.3635, 0.5357, 0.5358], ["O", 0.3039, 0.2039, 0.5747], ["Hf", 0.6275, 0.6155, 0.8328], ["O", 0.5747, 0.6689, 0.6139], ["Al", 0.3072, 0.8422, 0.8205], ["Hf", 0.5164, 0.617, 0.6674], ["O", 0.6925, 0.5561, 0.8883], ["Al", 0.8637, 0.2693, 0.8367], ["O", 0.7935, 0.0782, 0.9318], ["O", 0.9799, 0.5242, 0.6666], ["Hf", 0.088, 0.5566, 0.9113], ["Hf", 0.0879, 0.8824, 0.6536], ["Hf", 0.7609, 0.1909, 0.6728], ["O", 0.7372, 0.9626, 0.7506], ["O", 0.271, 0.2976, 0.9049], ["O", 0.4717, 0.4638, 0.6663], ["Hf", 0.411, 0.0714, 0.5759], ["O", 0.2426, 0.8702, 0.6963], ["O", 0.9185, 0.1401, 0.6562], ["O", 0.836, 0.3471, 0.6844], ["O", 0.8201, 0.195, 0.7374], ["O", 0.5496, 0.9846, 0.9046], ["Hf", 0.7573, 0.7929, 0.7573], ["Hf", 0.0892, 0.8487, 0.9088], ["O", 0.6642, 0.634, 0.9802], ["Hf", 0.5817, 0.8964, 0.8494], ["O", 0.2321, 0.743, 0.5335], ["O", 0.5371, 0.1687, 0.7824], ["Hf", 0.6986, 0.1158, 0.77], ["O", 0.3599, 0.8291, 0.7672], ["Hf", 0.645, 0.1168, 0.8991], ["O", 0.6699, 0.0353, 0.8407], ["O", 0.0096, 0.8929, 0.8543], ["O", 0.5642, 0.1559, 0.5747], ["O", 0.1923, 0.4102, 0.673], ["O", 0.7407, 0.2906, 0.5323], ["O", 0.7639, 0.4178, 0.9616], ["O", 0.0683, 0.0711, 0.7796], ["O", 0.3116, 0.3341, 0.5045], ["Hf", 0.507, 0.3284, 0.6946], ["O", 0.8072, 0.6415, 0.624], ["O", 0.4177, 0.8821, 0.853], ["O", 0.3645, 0.3515, 0.733], ["Hf", 0.072, 0.0457, 0.8432], ["O", 0.0136, 0.2079, 0.9404], ["O", 0.2411, 0.1036, 0.6626], ["O", 0.6266, 0.4584, 0.812], ["O", 0.9325, 0.4018, 0.6056], ["Hf", 0.8079, 0.4429, 0.9045], ["O", 0.0693, 0.0313, 0.6172], ["O", 0.9747, 0.2858, 0.7927], ["O", 0.207, 0.4595, 0.7978], ["Hf", 0.0815, 0.1463, 0.6672], ["Hf", 0.3715, 0.0322, 0.6854], ["O", 0.2485, 0.835, 0.9122], ["O", 0.175, 0.6201, 0.7134], ["O", 0.5967, 0.832, 0.7889], ["Hf", 0.3365, 0.3702, 0.5611], ["Hf", 0.1695, 0.9512, 0.7511], ["O", 0.1076, 0.2576, 0.6142], ["O", 0.9179, 0.8904, 0.6316], ["O", 0.7335, 0.2434, 0.8123], ["Al", 0.1878, 0.8712, 0.5577], ["O", 0.3397, 0.4653, 0.8624], ["Hf", 0.2438, 0.3313, 0.8421], ["Hf", 0.6358, 0.3023, 0.5873], ["O", 0.9973, 0.6105, 0.7899], ["O", 0.0897, 0.8106, 0.7639], ["O", 0.5098, 0.9862, 0.5339], ["Hf", 0.0132, 0.6122, 0.7201], ["Hf", 0.8928, 0.2925, 0.5602], ["Al", 0.4976, 0.8354, 0.7481], ["O", 0.783, 0.2224, 0.606], ["O", 0.4949, 0.7136, 0.7191], ["O", 0.8604, 0.6922, 0.7213], ["O", 0.0611, 0.4536, 0.7423], ["O", 0.8561, 0.4381, 0.7579], ["O", 0.6208, 0.2841, 0.6509], ["Hf", 0.386, 0.9158, 0.9208], ["Hf", 0.6849, 0.6165, 0.5761], ["Hf", 0.2306, 0.458, 0.7316], ["O", 0.9338, 0.1419, 0.8573], ["Hf", 0.707, 0.4858, 0.7494], ["O", 0.1964, 0.4824, 0.5809], ["O", 0.7164, 0.458, 0.5955], ["Al", 0.6655, 0.9717, 0.6964], ["Hf", 0.1422, 0.1175, 0.5694], ["Hf", 0.5703, 0.3011, 0.8193], ["Hf", 0.5876, 0.6586, 0.9292], ["Hf", 0.851, 0.7628, 0.6616], ["O", 0.0798, 0.9567, 0.537], ["Al", 0.0795, 0.2086, 0.7678], ["O", 0.9414, 0.517, 0.9224], ["O", 0.3419, 0.5776, 0.753], ["O", 0.2106, 0.2533, 0.7795], ["O", 0.1037, 0.4445, 0.8636], ["O", 0.7663, 0.7212, 0.5417], ["Hf", 0.3699, 0.428, 0.9249], ["Hf", 0.3106, 0.716, 0.7134], ["Hf", 0.3687, 0.2038, 0.7626], ["O", 0.0628, 0.6939, 0.8784], ["Hf", 0.8722, 0.0403, 0.6069], ["O", 0.4335, 0.1771, 0.7017], ["Hf", 0.0178, 0.7611, 0.8154], ["O", 0.6043, 0.3579, 0.742], ["O", 0.7214, 0.8299, 0.6913], ["O", 0.5735, 0.2479, 0.8769], ["O", 0.1349, 0.5839, 0.5007], ["O", 0.2694, 0.9928, 0.5626], ["Hf", 0.0158, 0.4557, 0.8065], ["O", 0.4923, 0.3694, 0.5705], ["O", 0.8845, 0.4159, 0.8439], ["O", 0.9937, 0.8293, 0.956], ["O", 0.6332, 0.7559, 0.8736], ["O", 0.5192, 0.9397, 0.7108], ["O", 0.6149, 0.1495, 0.9661], ["O", 0.1645, 0.8217, 0.6072], ["O", 0.4764, 0.55, 0.9268], ["O", 0.7622, 0.0127, 0.5629], ["O", 0.1735, 0.1251, 0.9854], ["O", 0.6049, 0.6002, 0.5162], ["O", 0.2318, 0.4975, 0.9445], ["Al", 0.6396, 0.0588, 0.5452], ["O", 0.4741, 0.6335, 0.8282], ["O", 0.0743, 0.0016, 0.7014], ["O", 0.4896, 0.7866, 0.9457], ["Al", 0.8979, 0.1673, 0.9117], ["O", 0.6901, 0.5342, 0.6895], ["O", 0.8656, 0.7973, 0.801], ["Al", 0.9071, 0.3133, 0.7334], ["O", 0.3621, 0.9193, 0.9858], ["O", 0.742, 0.0291, 0.6519], ["Hf", 0.824, 0.4782, 0.6467], ["O", 0.2447, 0.7137, 0.8271], ["O", 0.1621, 0.1812, 0.8563], ["O", 0.3278, 0.0651, 0.9209], ["O", 0.304, 0.0549, 0.7475], ["Al", 0.2309, 0.5919, 0.5437], ["O", 0.4385, 0.0109, 0.6295], ["O", 0.1028, 0.6338, 0.9738], ["O", 0.6393, 0.1077, 0.492], ["O", 0.2057, 0.9443, 0.8174], ["O", 0.6441, 0.1179, 0.7105], ["Hf", 0.326, 0.5809, 0.8161], ["O", 0.9693, 0.387, 0.5197]]}, "definitions": "The barrier for holes is the channel's valence edge less the insulator's, and that for electrons is the insulator's conduction edge less the channel's. By our own rule, the glass's valence edge passes over one filled level for every 20 anions, which in oxides usually puts it 0.2 to 0.7 eV under the highest, and with nitrogen can put it further. Its conduction edge passes over up to as many empty levels that are spread over fewer than ten atoms.", "run_times": ["r²SCAN and HSE06 on the channel's crystal in our DFT code (8 atoms): 64 s on 16 vCPUs (AMD EPYC).", "melt, quench and vibrations of the glass with PET-MAD, 6 runs (116 atoms): 1,861 to 2,797 s each on 4 vCPUs (AMD EPYC).", "r²SCAN relaxation of the glass in our DFT code, 6 runs (116 atoms): 190 to 754 s each on 16 vCPUs (AMD EPYC, Intel Xeon).", "levels of the glass in our DFT code, once with HSE06 and twice with dielectric-dependent PBE0, 6 runs (116 atoms): 586 to 992 s each on 16 vCPUs (AMD EPYC, Intel Xeon).", "melt and quench of the insulator on the channel with PET-MAD, 10 runs (245 atoms): 1,078 to 1,524 s each on 16 vCPUs (AMD EPYC).", "r²SCAN relaxation of the stack in our DFT code, 10 runs (245 atoms): 314 to 802 s each on 16 vCPUs (AMD EPYC, Intel Xeon)."]}